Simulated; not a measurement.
{"formula": "ZrGe2", "space_group": "Cmcm", "property": "dilute substitutional solute", "of": {"solute": "Ca"}, "method": {"name": "r²SCAN supercell, relaxed in a fixed cell and corrected for its strain", "program": "dft", "known_error": "In pure non-magnetic metals, plain r²SCAN missed 22 measured heats of solution by 0.13 eV on average and up to 0.5, 32 changes of volume by 0.6 Å³ and up to 3.8, with transition metals' the worst, and 18 bindings with a vacancy by 0.07 eV and up to 0.2, and all three heats at saturation were 0.3 to 0.7 eV too high; no compound was checked."}, "notes": ["One atom of Ca took the place of one of Zr or Ge in a supercell of 54 atoms that repeats every 9.5 Å, and the atoms were relaxed in the fixed cell. Each of three unlike sites was calculated.", "An element's sites are numbered in the order in which the structure lists them."], "structure": {"cell": {"a": 3.815, "b": 15.235, "c": 3.77}, "sites": [["Zr", "4c", 0, 0.1062, 0.25], ["Ge", "4c", 0, 0.4425, 0.25], ["Ge", "4c", 0, 0.7496, 0.25]], "relaxed_in": "r²SCAN", "starting_structure": "a measured one from the Crystallography Open Database"}, "values": {"replaces": "Zr", "heat_of_solution_from_its_element_eV": -1.01, "chemical_potential_of_the_replaced_atom_for_that_heat_from_its_element_eV": -1.88, "heat_of_solution_at_saturation_eV": 0.67, "change_of_volume_Å3_per_solute_atom": 6.6}, "ground_state": {"method": "r²SCAN", "program": "dft", "energy_above_hull_meV_per_atom": 0, "magnetic_order": "none"}, "notes_on_the_results": {"notes": ["Its heat of solution on Zr is −1.01 eV, counted from fcc Ca (space group Fm-3m), so dissolving it gives off heat. That is for the growth of the host that favours the solute most, with a chemical potential, counted from the element at 0 K, of −1.88 eV for Zr, in equilibrium with elemental Ge. The heat would be 1.34 eV on Ge2 and 1.40 eV on Ge1, in the growth that favours each. So those differences needn't be site preferences. The Ca prefers the site of Zr to that of Ge2 by 2.48 eV where the host is grown poorest in Zr, and the site of Zr to that of Ge2 by 2.10 eV where it is poorest in Ge. At saturation the heat on Zr is 0.67 eV, with chemical potentials, counted from the elements at 0 K, of −1.43 eV for Ca and −1.62 eV for Zr, in equilibrium with solid CaGe₂ from the Materials Project. The higher the heat at saturation, the less dissolves.", "With the Ca on Zr, relaxing moves the nearest atoms: 10 Ge by 0.03 Å outwards on average. The Ca ends 0.06 Å off the site, and as nearest neighbours has 10 Ge at 2.82 to 3.10 Å. By the cell's stress and the host's bulk modulus, each atom of Ca would swell the crystal by 6.6 Å³, or 36% of a mean atom's volume. For the fixed cell's strain, 0.01 eV has been taken off its energy there. This state has no moments, and no run started with one on the solute.", "On Ge2 the Ca would change the volume by +12.1 Å³, and has 4 Ge at 2.80 Å and 4 Zr at 3.06 to 3.09 Å. On Ge1 it would change the volume by +11.5 Å³, ends 0.78 Å off the site, and has 6 Ge at 2.89 to 2.93 Å and 4 Zr at 2.92 Å.", "No site between the atoms was calculated. Each cell was relaxed again after the Ca had been pushed 0.3 Å off its place, so that no symmetry could hold it. That gained no more than 0.02 eV. A lower form may still have been missed. Zero-point motion and the entropy of vibrations are left out."]}, "run_times": {"this_property": ["Choice of a supercell: 3 s on 16 vCPUs (Intel Xeon).", "r²SCAN single point (6 atoms, 1,296 k-points): 17 s on 4 vCPUs (Intel Xeon 6975P-C).", "r²SCAN single point, 2 runs (6 atoms, 1,296 k-points): 18 to 20 s each on 4 vCPUs (AMD EPYC).", "r²SCAN single point, 6 runs (54 atoms): from 41 s (16 k-points, spin-polarised) to 1.9 min (144 k-points) on 16 vCPUs (AMD EPYC), summing to 7.3 min.", "r²SCAN relaxation in a fixed cell, 9 runs (54 atoms, 16 k-points): from 25 s (4 steps) to 77 s (6 steps) on 16 vCPUs (AMD EPYC), summing to 6.7 min.", "Together these used 3.8 vCPU-hours.", "Its runs, timed or not, include those on the perfect crystal, but not any shared ones behind its elements' energies and its competing phases."]}}